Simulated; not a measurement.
{"formula": "UNiRuPt", "space_group": "Pmmm", "property": "orbital make-up of the electronic states", "method": {"name": "r²SCAN, with Löwdin's projections of the states", "program": "our DFT code", "known_error": "In our tests on 61 crystals, our DFT code and VASP agreed within 0.05 eV on a centre and 1 point on a share nine times in ten, but another choice of orbitals often changes a share by 10 to 60% of itself, and typically moves a centre by 0.1 eV, or by 0.3 for an early metal's d and 0.7 for a metal's p."}, "notes": ["Our DFT code projects the states on free atoms' orbitals, made orthogonal by Löwdin's method, and our own script averages over energy, so counts and shares are approximate.", "A shell's centre is the mean energy of the middle 80% of its filled states, over all its element's atoms, and its marks are the means around their 10% and 90% points. Its count includes its share of the bonds, so a formally empty shell has one too.", "Energies are from the Fermi level, and states are counted down to −12 eV, or −17 for U 6d. A shell may have gaps between its marks, so its centre is a mean and needn't be a level. Weight in a distant band can pull a mark far out, and the centre too.", "In reality the 5f states of U are much changed by spin–orbit coupling and by correlation, which are left out, so their figures are only a rough guide.", "Densities of states are of both spins, and are converged to about 5%, except beside narrow peaks and in dips. Those at the Fermi level are averaged over about 0.1 eV, so beside a steep edge they take in its tail.", "The rest of the states lies in shells that aren't named, such as most elements' outer s, or in no orbital, as between the atoms. Most metals' empty p shells aren't projected on, so their neighbours' counts and shares take in part of that weight.", "The d shell of U is wide enough to take in part of the neighbours' states, so its weight in the filled states and at the Fermi level can be too high.", "These states are calculated without spin–orbit coupling, which would split Pt 5d.", "The remaining notes are on the crystal's structure and ground state.", "A partly filled 5f shell has several states in r²SCAN, and a calculation can end in one that is up to 0.1 eV per atom above the lowest, with another gap and another ranking of the magnetic orders. In our tests, r²SCAN's volumes for metals with moments on uranium ran from 4% too small to 7% too large.", "DFT can miss strong correlation in the 5f bands of uranium, so the real states at the Fermi level may be quite different."], "caution": "The crystal's structure or ground state is in some doubt; see the notes after the results.", "structure": {"cell": {"a": 3.818, "b": 3.88, "c": 4.197}, "sites": [["U", "1a", 0, 0, 0], ["Ni", "1d", 0.5, 0, 0.5], ["Ru", "1f", 0.5, 0.5, 0], ["Pt", "1g", 0, 0.5, 0.5]], "relaxed_in": "r²SCAN", "starting_structure": "a calculated one from the Alexandria database"}, "values": {"filled_shells": {"U 6d": {"electrons_per_atom": 3.2, "centre_eV": -3.78, "lower_mark_eV": -6.0, "upper_mark_eV": -1.2}, "U 5f": {"electrons_per_atom": 2.8, "centre_eV": -1.84, "lower_mark_eV": -4.1, "upper_mark_eV": -0.2}, "Ni 3d": {"electrons_per_atom": 8.8, "centre_eV": -1.88, "lower_mark_eV": -3.7, "upper_mark_eV": -0.7}, "Ru 4d": {"electrons_per_atom": 7.2, "centre_eV": -2.77, "lower_mark_eV": -5.2, "upper_mark_eV": -1.0}, "Pt 5d": {"electrons_per_atom": 8.7, "centre_eV": -4.16, "lower_mark_eV": -5.6, "upper_mark_eV": -1.7}}, "states_at_the_fermi_level_per_eV_per_atom": 0.85, "mean_states_per_eV_per_atom_in_ranges_from_the_fermi_level": {"−1.5 to 0 eV": 1.09, "−0.3 to 0 eV": 0.85, "0 to 0.3 eV": 1.09, "0 to 1.5 eV": 2.19}, "shares_at_the_fermi_level_percent": {"U 5f": 67, "Ni 3d": 13, "Ru 4d": 7, "Pt 5d": 6, "U 6d": 3, "the rest": 3}, "states_at_the_fermi_level_per_eV_per_atom_of_its_element": {"U 6d": 0.12, "U 5f": 2.28, "Ni 3d": 0.44, "Ru 4d": 0.24, "Pt 5d": 0.21}}, "ground_state": {"method": "r²SCAN", "program": "our DFT code", "energy_above_hull_meV_per_atom": 31, "magnetic_order": "ferromagnetic", "kind_of_order_is_decided_in_this_method": false}, "notes_on_the_results": {"notes": ["Within 1.5 eV of the Fermi level the density of states, per eV and atom and averaged over about 0.1 eV, is highest (3.68) at +0.90 eV. It stays above half of that from +0.53 to +1.33 eV. Within 1.5 eV of the Fermi level it is lowest (0.78) at −0.05 eV.", "The remaining notes are on the crystal's structure and ground state.", "The ground state's moments on uranium are the spins alone, without the orbital moments that spin–orbit coupling brings. The real moments on uranium, and their order, may be quite different, and in many such metals they vanish.", "The magnetic order is undecided, since the lowest states are too close to rank with confidence. DFT often gives a metal weak moments that the real one lacks, so this one's may not be real.", "Spin–orbit coupling takes the ground state's density of states at the Fermi level from 0.85 to 0.40 per eV per atom. So large a change may come from a sharp peak, and is then unreliable.", "The moments vanish in a run with spin–orbit coupling, so the magnetic order that is given may exist only without it."]}, "run_times": {"this_property": ["Our DFT code, r²SCAN single point with density of states (4 atoms, 9×9×9 k-mesh, 4,624-point k-mesh for the density of states, spin-polarised): 2.2 min on 16 vCPUs (Intel Xeon)."]}}